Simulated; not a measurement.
{"formula": "Cs2MgSn3Se8", "space_group": "P2_12_12_1", "property": "relaxed structure and ground state", "method": {"name": "BLYP", "program": "dft", "in_general": "The crystal is relaxed with density functional theory in a plane-wave PAW code, using BLYP, a GGA functional, with spin. DFT starts from a learned potential's guess (PET-MAD or PET-OMat) where that lies near the starting structure, and from the starting structure too where the guess goes far. A few collinear magnetic orders are tried wherever a moment survives, and the relaxation keeps the starting symmetry unless such an order lowers it. All this is at 0 K, for perfectly ordered crystals, without zero-point energy, spin–orbit coupling, a Hubbard U or long-range dispersion forces."}, "values": {"volume_Å3_per_atom": 43.13, "density_g_per_cm3": 3.51, "formation_energy_eV_per_atom": -0.793, "band_gap_eV": 1.29, "least_direct_gap_eV": 1.29, "magnetic_order": "none"}, "structure": {"cell": {"a": 8.213, "b": 14.983, "c": 19.625}, "sites": [["Cs", "4a", 0.1926, 0.2115, 0.1721], ["Cs", "4a", 0.2172, 0.8543, 0.0603], ["Mg", "4a", 0.0123, 1.0112, 0.348], ["Sn", "4a", 0.0087, 0.472, 0.6397], ["Sn", "4a", 0.2125, 0.447, 0.9821], ["Sn", "4a", 0.2578, 0.4643, 0.3153], ["Se", "4a", 0.0094, 0.0732, 0.9716], ["Se", "4a", -0.0024, 0.0927, 0.7609], ["Se", "4a", 0.0246, 0.9271, 0.2296], ["Se", "4a", 0.016, 0.8889, 0.4436], ["Se", "4a", 0.2332, 0.6227, 0.1462], ["Se", "4a", 0.1933, 0.613, 0.9352], ["Se", "4a", 0.2467, 0.874, 0.8589], ["Se", "4a", 0.2895, 0.6293, 0.3605]], "relaxed_in": "BLYP", "starting_structure": "a measured one from the Crystallography Open Database", "before_relaxation": {"space_group": "P2_12_12_1", "cell": {"a": 7.905, "b": 12.766, "c": 18.474}, "sites": [["Cs", "4a", 0.2457, 0.1827, 0.1551], ["Cs", "4a", 0.2492, 0.8699, 0.0535], ["Mg", "4a", 0.0204, 0.9972, 0.3473], ["Sn", "4a", 0.0065, 0.482, 0.6519], ["Sn", "4a", 0.2327, 0.4298, 0.9848], ["Sn", "4a", 0.2371, 0.4483, 0.3198], ["Se", "4a", 0.0085, 0.1151, 0.9523], ["Se", "4a", 0.0126, 0.1069, 0.7389], ["Se", "4a", 0.027, 0.8819, 0.2333], ["Se", "4a", 0.0344, 0.8746, 0.458], ["Se", "4a", 0.2313, 0.6232, 0.1569], ["Se", "4a", 0.2395, 0.6228, 0.9497], ["Se", "4a", 0.2435, 0.8651, 0.8513], ["Se", "4a", 0.2442, 0.6418, 0.3559]]}}, "measured": ["The calculation began from the structure of COD 4001811 (Morris et al., Chemistry of Materials, 2013, doi:10.1021/cm401817r)."], "notes_on_the_results": {"notes": ["Relaxed Cs₂MgSn₃Se₈: space group P2_12_12_1, 56 atoms in the primitive cell, 43.13 Å³ per atom, 3.51 g/cm³", "Neighbours: Cs1 has 8 Se at 3.89 to 4.69 Å [1 more Se at 5.01 Å]. Cs2 has 7 Se at 3.84 to 4.38 Å [1 more Se at 4.65 Å]. Mg has 4 Se (2 at 2.62, 1 at 2.63 and 1 at 2.65 Å) [MgSe₄ tetrahedron, angles 99 to 115°]. Sn1, Sn2 and Sn3 have 4 Se at 2.53 to 2.66 Å [SnSe₄ tetrahedron, angles 95 to 119°]. Se1 and Se2 have 2 Sn at 2.62 to 2.66 Å (100 to 101° apart) and 1 Cs at 4.08 to 4.09 Å. Se3 has 1 Sn at 2.54 Å, 1 Mg at 2.65 Å and 3 Cs (1 at 3.84, 1 at 4.16 and 1 at 4.62 Å). Se4 and Se5 have 1 Sn at 2.53 to 2.55 Å, 1 Mg at 2.62 Å and 1 Cs at 3.86 to 3.89 Å. Se6 has 2 Sn at 2.65 and 2.66 Å (84° apart) and 3 Cs (1 at 3.94, 1 at 4.33 and 1 at 4.38 Å). Se7 has 1 Sn at 2.56 Å, 1 Mg at 2.63 Å and 2 Cs at 3.92 and 3.97 Å. Se8 has 2 Sn at 2.64 and 2.65 Å (84° apart) and 2 Cs at 4.20 and 4.47 Å. The shortest Sn–Sn distance is 3.54 Å and Mg–Sn 3.93 Å.", "DFT ends in this structure from a learned potential's guess, which lay near the starting structure.", "Formation energy: −0.793 eV per atom, from bcc Cs (space group Im-3m), hcp Mg (space group P6_3/mmc), grey Sn (space group Fd-3m) and trigonal Se (space group P3_121).", "Magnetism: no moments survive from a start with parallel spins.", "Band gap (BLYP): 1.29 eV, direct, at Γ."]}, "run_times": {"this_calculation": ["The learned potential PET-MAD, first guess at the structure, which DFT may not use (56 atoms): 27 s on 4 vCPUs (AMD EPYC).", "BLYP single point (56 atoms, 6 k-points, spin-polarised): 33 s on 16 vCPUs (AMD EPYC).", "BLYP relaxation, 3 runs (56 atoms): from 60 s (4 k-points, 7 steps) to 2.0 min (24 k-points, 2 steps) on 16 vCPUs, summing to 4.6 min.", "BLYP single point with band energies, 2 runs (56 atoms, 4 k-points): 33 s (bands at 7 k-points) and 6.8 min (bands at 68 k-points) on 16 vCPUs.", "Together these used 3.4 vCPU-hours."]}}